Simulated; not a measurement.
{"material": "amorphous SiO₂/largely crystalline HfO₂ with an oxide layer of 50% Ra and 50% Th", "family": "dipole layers between amorphous silica and largely crystalline hafnia", "design": {"dopant": "Ra", "codopant": "Th", "share": 50}, "added_cations_1e14_per_cm2": {"Ra": 3.63, "Th": 3.63}, "method": "Learned potentials made this structure. NEP89 quenched the two films, and PET-MAD relaxed them, and then, with every mass set to 25 u, melted the middle of the stack at 5000 K, held it at 3200 K for 4.5 ps, cooled it to 1400 K in 9 ps and then to 100 K, and relaxed it. r²SCAN at 500 eV (PAW, Γ point, dipole correction) then relaxed it for up to 12 steps, towards 0.12 eV/Å. Atoms tagged 0 stayed where the potentials put them, and those tagged 2 moved as one body. The undoped stacks' and crystalline oxides' values were calculated beforehand in the DFT code, with the same PAW files. A threshold shift is the vacuum step of a blank, which is the same stack with a layer of HfO₂, less this stack's.", "check_against_measurements": "This method missed its check: for six elements, differences between mean shifts were 0.32 V off, where 0.25 was allowed and predicting no change gives 0.44. That supports a large change's direction, and not its size. The other quantities are unchecked. No measured shift was compared for Ra. No measured shift was compared for Th.", "limits": "There is no silicon channel, gate metal or fixed charge, and the layer was put at the interface by hand. The potentials have no explicit long-range electrostatics. PET-MAD's energies favour large dipoles more than r²SCAN's do, so it probably exaggerates differences between layers. The slab's free faces can set its gap. The melt's height is fixed by an assumed volume for each oxide, which the added thickness mostly repeats.", "note": "This is one small glass. Its step scatters from glass to glass by 0.6 to 1.2 V, depending on the layer, so only the mean of many is a prediction. A state's shares are as the DFT code divides it among the atoms, and another division would give other shares.", "zero_of_the_shifts": "The blank only adds HfO₂ to HfO₂, which should shift nothing, yet its vacuum step lies 0.26 ± 0.05 V from that of the stack with no layer, for an unknown cause. So the zero of these shifts is unsure by about that much, and those from the blank were mostly more negative than the measured ones.", "threshold_shift_of_all_cells_V": {"mean": -0.759, "standard_error": 0.076, "cells": 128, "mean_from_the_stack_with_no_layer": -0.494}, "r2SCAN": {"vacuum_step_hafnia_less_silica_eV": -0.763, "slab_gap_eV": 4.16, "highest_filled_state_shares": {"O": 0.95, "Si": 0.0, "Hf": 0.05, "Ra": 0.0, "Th": 0.0}, "lowest_empty_state_shares": {"O": 0.56, "Si": 0.03, "Hf": 0.14, "Ra": 0.09, "Th": 0.18}, "threshold_shift_V": -0.527, "largest_force_left_eV_per_angstrom": 0.719, "dopants": {"Ra": {"effective_coordination_number": 6.33, "oxygen_bond_angstrom": 2.84, "share_of_its_oxygens_on_Si": 0.15, "share_of_its_oxygens_on_Hf": 0.93}, "Th": {"effective_coordination_number": 5.72, "oxygen_bond_angstrom": 2.345, "share_of_its_oxygens_on_Si": 0.44, "share_of_its_oxygens_on_Hf": 0.56}}, "Si_O_Si_bridges": 43, "oxygens_on_one_Si": 10, "O_O_bonds": 0}, "structure_from_the_learned_potentials": {"cell_angstrom": [10.5, 10.5, 30.0], "elements": "O Si O Si O O O Si Si Si Si O O O O O O O Si O O O O O O O O Si Si O O O Si Si Si Si O O O O O Si O Si Si O O Si O O O Si Si Si O O Si O O O O O O O O O O Si Si O O Si O O O Hf Hf O O O O Hf Hf O O Hf O O O Hf Hf O Hf O O O O O O Hf Hf Hf O Hf Hf O O O O O O O O O Hf Hf Hf O O O O Hf Hf O O O Hf O O Hf O Hf Hf O Hf O O O O Hf O O O O O Ra Ra O O O O O Ra O Th Th Th O Th O O O O Ra", "tags": "00011100100010000111001100100010110000110000111000011111110011111011111012211122112222122111112111222211121111111112222122222211112121212212222211111111111111111111", "positions_angstrom": [[5.39, 8.342, 5.831], [2.246, 3.444, 5.915], [2.34, 6.485, 7.899], [3.684, 7.993, 13.73], [9.006, 5.324, 10.587], [2.902, 0.614, 11.806], [1.194, 2.421, 5.197], [0.856, 8.887, 6.413], [8.964, 4.13, 9.481], [4.861, 2.137, 6.529], [2.404, 6.354, 6.27], [0.125, 1.775, 7.522], [9.597, 9.524, 10.517], [1.341, 10.381, 5.976], [5.27, 7.155, 8.146], [6.27, 3.005, 6.541], [5.158, 4.375, 8.39], [3.623, 3.008, 10.436], [2.1, 10.442, 13.097], [5.232, 8.146, 14.136], [3.773, 2.955, 5.622], [7.704, 4.504, 8.425], [8.988, 9.639, 13.188], [3.193, 3.761, 16.933], [3.962, 6.274, 5.901], [1.108, 8.76, 8.011], [2.711, 8.171, 9.802], [6.443, 4.4, 7.394], [5.823, 9.786, 6.444], [7.312, 9.922, 5.856], [7.425, 0.358, 10.268], [1.628, 7.661, 5.675], [6.092, 8.788, 15.332], [7.339, 1.896, 10.759], [0.986, 2.712, 8.502], [5.941, 8.342, 9.002], [6.418, 5.698, 6.402], [5.719, 9.681, 8.073], [1.601, 1.08, 14.14], [9.77, 7.434, 12.107], [4.353, 1.982, 8.08], [0.433, 1.247, 6.019], [5.031, 0.62, 5.971], [8.786, 10.09, 6.408], [9.942, 9.041, 12.027], [5.234, 8.304, 10.433], [3.441, 7.865, 12.182], [1.553, 7.498, 8.912], [9.752, 8.802, 6.145], [9.444, 0.815, 5.557], [1.853, 4.984, 5.58], [2.446, 1.934, 10.95], [10.265, 6.16, 11.21], [3.861, 7.494, 10.677], [0.918, 9.574, 12.412], [1.643, 2.854, 11.992], [8.619, 10.277, 14.616], [6.063, 2.569, 10.061], [0.121, 3.906, 9.149], [8.699, 10.322, 8.024], [7.541, 8.357, 9.317], [6.865, 7.702, 16.216], [8.816, 1.401, 14.624], [0.506, 6.777, 9.885], [1.583, 1.686, 9.62], [2.088, 3.343, 7.514], [0.665, 5.252, 12.196], [8.346, 9.773, 9.501], [4.777, 3.028, 9.241], [8.641, 2.708, 10.194], [7.284, 2.03, 12.348], [5.295, 6.881, 6.545], [0.417, 1.898, 18.531], [7.74, 0.679, 24.799], [7.412, 9.429, 22.985], [6.608, 5.8, 20.401], [8.339, 8.476, 19.033], [3.066, 6.591, 14.253], [10.181, 0.684, 24.748], [4.884, 9.436, 22.789], [2.964, 0.971, 17.432], [6.355, 3.71, 17.683], [1.05, 4.179, 23.274], [2.49, 4.178, 24.801], [4.931, 7.684, 24.747], [8.886, 5.929, 24.374], [8.297, 3.516, 17.93], [7.74, 4.179, 24.803], [2.163, 2.429, 22.986], [2.069, 1.174, 19.433], [2.738, 5.43, 15.947], [6.153, 7.622, 21.166], [2.484, 2.288, 15.82], [8.887, 8.111, 20.838], [2.49, 0.678, 24.8], [4.209, 8.075, 19.357], [8.692, 4.092, 14.207], [0.865, 0.751, 21.135], [7.412, 2.431, 22.987], [3.635, 5.929, 24.375], [3.636, 9.428, 24.374], [6.3, 4.181, 23.275], [2.102, 3.941, 14.489], [10.069, 6.218, 20.609], [0.159, 9.42, 20.612], [2.162, 9.429, 22.986], [0.694, 4.607, 20.891], [0.39, 2.586, 15.909], [7.207, 6.808, 18.654], [8.424, 5.126, 20.433], [4.855, 3.968, 13.294], [6.337, 4.483, 15.924], [4.422, 1.677, 15.358], [5.428, 5.223, 18.799], [4.876, 2.195, 20.656], [1.049, 0.679, 23.275], [8.886, 2.43, 24.376], [10.181, 4.185, 24.744], [10.135, 2.436, 22.79], [1.027, 7.63, 21.139], [7.741, 7.679, 24.8], [1.05, 7.68, 23.272], [8.886, 9.429, 24.375], [2.49, 7.678, 24.798], [10.134, 9.438, 22.788], [10.134, 5.938, 22.789], [5.224, 9.404, 20.549], [6.25, 0.685, 21.145], [9.322, 10.226, 19.134], [5.424, 7.541, 17.871], [2.162, 5.928, 22.986], [5.024, 0.849, 17.054], [6.3, 7.679, 23.274], [3.875, 0.367, 20.207], [6.299, 0.679, 23.274], [6.031, 3.958, 21.092], [7.413, 5.928, 22.988], [10.181, 7.684, 24.745], [6.42, 9.359, 18.844], [3.635, 2.428, 24.376], [4.885, 2.435, 22.792], [4.93, 4.183, 24.747], [4.931, 0.681, 24.746], [4.884, 5.938, 22.791], [3.066, 2.829, 20.155], [1.602, 8.677, 16.94], [9.03, 2.5, 20.535], [3.86, 6.773, 16.924], [7.008, 9.994, 14.79], [3.896, 5.897, 10.646], [5.418, 2.149, 18.658], [1.556, 9.683, 19.229], [2.95, 5.562, 20.026], [9.415, 9.828, 15.967], [10.446, 3.033, 13.646], [3.072, 4.782, 12.388], [9.311, 1.536, 17.092], [9.981, 7.234, 18.711], [6.531, 2.9, 14.276], [5.04, 9.37, 16.493], [1.071, 6.096, 16.531], [6.776, 1.806, 16.557], [2.919, 9.397, 14.1], [8.93, 5.891, 16.261]]}, "structure_after_r2SCAN": {"cell_angstrom": [10.5, 10.5, 30.0], "elements": "O Si O Si O O O Si Si Si Si O O O O O O O Si O O O O O O O O Si Si O O O Si Si Si Si O O O O O Si O Si Si O O Si O O O Si Si Si O O Si O O O O O O O O O O Si Si O O Si O O O Hf Hf O O O O Hf Hf O O Hf O O O Hf Hf O Hf O O O O O O Hf Hf Hf O Hf Hf O O O O O O O O O Hf Hf Hf O O O O Hf Hf O O O Hf O O Hf O Hf Hf O Hf O O O O Hf O O O O O Ra Ra O O O O O Ra O Th Th Th O Th O O O O Ra", "tags": "00011100100010000111001100100010110000110000111000011111110011111011111012211122112222122111112111222211121111111112222122222211112121212212222211111111111111111111", "positions_angstrom": [[5.39, 8.342, 5.831], [2.246, 3.444, 5.915], [2.34, 6.485, 7.899], [3.572, 8.272, 13.645], [8.984, 5.406, 10.54], [2.821, 0.757, 11.902], [1.194, 2.421, 5.197], [0.856, 8.887, 6.413], [8.965, 4.16, 9.487], [4.861, 2.137, 6.529], [2.404, 6.354, 6.27], [0.125, 1.775, 7.522], [9.43, 9.696, 10.66], [1.341, 10.381, 5.976], [5.27, 7.155, 8.146], [6.27, 3.005, 6.541], [5.158, 4.375, 8.39], [3.536, 3.054, 10.379], [1.959, 10.656, 13.191], [5.114, 8.501, 14.05], [3.773, 2.955, 5.622], [7.704, 4.504, 8.425], [8.865, 9.55, 13.471], [2.806, 4.34, 16.936], [3.962, 6.274, 5.901], [1.108, 8.76, 8.011], [2.723, 8.242, 9.709], [6.443, 4.4, 7.394], [5.823, 9.786, 6.444], [7.312, 9.922, 5.856], [7.302, 0.454, 10.178], [1.628, 7.661, 5.675], [5.782, 9.324, 15.265], [7.299, 1.957, 10.792], [0.986, 2.712, 8.502], [5.941, 8.342, 9.002], [6.418, 5.698, 6.402], [5.719, 9.681, 8.073], [1.535, 1.33, 14.211], [9.725, 7.564, 12.085], [4.353, 1.982, 8.08], [0.433, 1.247, 6.019], [5.031, 0.62, 5.971], [8.786, 10.09, 6.408], [9.789, 9.181, 12.159], [5.251, 8.45, 10.427], [3.354, 8.496, 12.092], [1.553, 7.498, 8.912], [9.752, 8.802, 6.145], [9.444, 0.815, 5.557], [1.853, 4.984, 5.58], [2.359, 2.001, 10.954], [10.209, 6.259, 11.222], [3.828, 7.78, 10.752], [0.701, 9.876, 12.515], [1.492, 2.958, 11.897], [8.407, 10.461, 14.747], [6.011, 2.661, 10.132], [0.121, 3.906, 9.149], [8.699, 10.322, 8.024], [7.543, 8.388, 9.318], [6.612, 8.358, 16.262], [8.852, 1.497, 14.653], [0.534, 6.802, 9.917], [1.56, 1.659, 9.602], [2.088, 3.343, 7.514], [0.522, 5.34, 12.258], [8.272, 9.848, 9.519], [4.748, 3.038, 9.248], [8.611, 2.763, 10.219], [7.324, 2.066, 12.379], [5.295, 6.881, 6.545], [0.095, 2.762, 18.515], [7.273, 1.503, 24.682], [6.945, 10.253, 22.868], [6.195, 6.662, 20.305], [8.072, 9.228, 18.351], [3.129, 6.748, 13.971], [9.714, 1.508, 24.631], [4.416, 10.259, 22.672], [2.758, 1.495, 17.49], [5.999, 4.388, 17.535], [0.582, 5.002, 23.157], [2.022, 5.001, 24.684], [4.463, 8.507, 24.63], [8.418, 6.753, 24.257], [7.947, 4.254, 17.758], [7.273, 5.002, 24.686], [1.695, 3.252, 22.869], [1.676, 1.872, 19.354], [2.43, 5.903, 15.755], [5.733, 8.471, 21.104], [2.4, 2.721, 15.869], [8.48, 8.999, 20.317], [2.023, 1.502, 24.683], [3.856, 8.8, 19.226], [8.508, 4.148, 14.306], [0.416, 1.55, 21.031], [6.945, 3.254, 22.87], [3.167, 6.752, 24.258], [3.168, 10.251, 24.257], [5.832, 5.004, 23.158], [2.017, 4.241, 14.404], [9.638, 7.052, 20.376], [-0.397, 10.257, 20.464], [1.695, 10.253, 22.869], [0.24, 5.459, 20.723], [0.276, 2.922, 15.837], [6.719, 7.83, 18.717], [7.973, 5.973, 20.358], [4.786, 3.888, 13.032], [5.935, 4.816, 15.679], [4.308, 2.154, 15.46], [5.194, 6.021, 18.522], [4.475, 2.988, 20.554], [0.582, 1.503, 23.158], [8.419, 3.253, 24.259], [9.714, 5.008, 24.628], [9.668, 3.26, 22.673], [0.509, 8.477, 21.008], [7.273, 8.502, 24.683], [0.583, 8.503, 23.155], [8.418, 10.252, 24.258], [2.022, 8.501, 24.681], [9.667, 10.262, 22.672], [9.666, 6.762, 22.672], [4.902, 10.212, 20.396], [5.86, 1.488, 21.035], [8.83, 11.08, 18.842], [4.946, 8.168, 17.73], [1.695, 6.751, 22.869], [4.917, 1.294, 17.246], [5.832, 8.503, 23.157], [3.478, 1.1, 20.186], [5.832, 1.502, 23.157], [5.507, 4.813, 20.94], [6.945, 6.752, 22.871], [9.714, 8.508, 24.628], [5.895, 10.378, 18.527], [3.168, 3.252, 24.259], [4.417, 3.258, 22.675], [4.463, 5.007, 24.63], [4.464, 1.504, 24.629], [4.416, 6.761, 22.674], [2.672, 3.563, 20.048], [1.354, 9.241, 16.829], [8.594, 3.357, 20.41], [3.382, 7.338, 16.805], [6.754, 10.479, 14.677], [3.92, 6.197, 10.902], [5.101, 2.894, 18.589], [0.984, 10.451, 19.067], [2.589, 6.212, 19.915], [8.905, 9.983, 16.241], [10.314, 3.192, 13.635], [2.987, 4.816, 12.346], [9.031, 2.186, 17.105], [9.557, 7.809, 18.354], [6.344, 3.013, 14.271], [4.621, 9.886, 16.28], [0.72, 6.676, 15.962], [6.651, 2.185, 16.607], [2.66, 9.526, 14.194], [8.617, 6.372, 15.873]]}, "run_times": ["melt and quench of 2 cells with the learned potential PET-MAD, 64 runs (164 atoms): 2,146 to 8,077 s each on 4 vCPUs (AMD EPYC, Intel Xeon).", "r²SCAN relaxation, 128 runs (164 atoms): 296 to 2,464 s each on 16 vCPUs (AMD EPYC, Intel Xeon).", "HSE06 single point, 4 runs (164 atoms): 992 to 1,272 s each on 16 vCPUs (Intel Xeon)."]}